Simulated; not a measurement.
{"material": "GaS on WTeS", "family": "stacked monolayers of unlike semiconductors", "design": {"first": "WTeS", "second": "GaS"}, "what": "The band offsets of one monolayer on another. The barrier for an electron is the second sheet's conduction edge less the first's, and for a hole the first's valence edge less the second's. Where a sheet's two faces are of different elements, the one named last faces the other sheet. A polar sheet's free structure may be given either way up. No sheet's stability was tested. Structures are Cartesian, in Å.", "method": "Each free sheet is relaxed in r²SCAN+rVV10 within its structure type, after a rough relaxation in PBEsol. Its band edges against the vacuum are HSE06's, with r²SCAN's shift by spin–orbit coupling. A slightly strained common cell, relaxed in r²SCAN+rVV10, adds the dipole that joining makes. It stands for a twisted or incommensurate stack, on which the spacing and binding depend. The sheets' mixing of states and screening of each other are left out, as are excitons, and an alloy is one ordered cell. All is in VASP, without spin polarisation.", "check_against_measurements": {"summary": "No barrier for electrons was scored against a measurement in this family. Five between dichalcogenides of Mo, W or Pt were missed by 0.07 eV on average (Baranowski 2017, Li 2021, Catanzaro 2023, Zhao 2024, Zhang 2025). The one that was found for another sheet, from MoS₂ into BN, is converted from two measurements for holes that disagree (Xing 2020, Huberich 2026), and the calculation is 1.3 eV under their mean. The barrier for holes failed its check, mostly through doubtful measurements that it missed by up to 2.8 eV, as from WSe₂ into SnS₂ (Zribi 2019). It was 0.4 to 0.5 eV too small into BN from three dichalcogenides (Ulstrup 2019, Sushko 2020, Magorrian 2022), and 0.4 too large from MoSe₂ into PbI₂ (Xiao 2020). From WS₂ into GaS it is 0.97 eV, against 0.58 for stoichiometric GaS and 0.92 for a sulphur-poor film (Lu 2021). The least change below is a guess from those misses. No binding energy was checked.", "properties": {"barrier for electrons": {"bar": "unchecked", "least_change_taken_as_resolved": "0.6 eV"}}, "failed": {"barrier for holes": "an error in a change of 1.12 eV, against a bar of 0.35 and 1.07 for predicting no change, mostly through three doubtful measurements among nine"}}, "first": {"name": "WTeS", "formula": "WTeS", "structure_type": "trigonal prisms, like MoS₂", "edges_against_the_facing_vacuum_eV": {"r2SCAN": {"valence": -5.868, "conduction": -4.512}, "HSE06": {"valence": -6.12, "conduction": -4.383}, "HSE06_with_spin_orbit_shift": {"valence": -6.078, "conduction": -4.428}}, "edges_in_this_cell's_zone": ["0.06 Å⁻¹ from Γ", "K"], "gap_eV": 1.649, "least_direct_gap_eV": 1.746, "vacuum_rise_from_far_to_facing_side_eV": 1.481, "before_relaxing": {"symbols": ["S", "W", "Te"], "cell": [[3.1702, 0.0, 0.0], [-1.5851, 2.745474, 0.0], [0.0, 0.0, 17.635568]], "positions": [[0.0, 1.830316, 7.0], [0.0, 0.0, 8.583144], [0.0, 1.830316, 10.635568]]}, "relaxed": {"symbols": ["S", "W", "Te"], "cell": [[3.349885, 0.0, 0.0], [-1.674943, 2.901086, 0.0], [0.0, 0.0, 17.371237]], "positions": [[-0.0, 1.934057, 7.0], [-0.0, 0.0, 8.476005], [-0.0, 1.934057, 10.371237]]}}, "second": {"name": "GaS", "formula": "GaS", "structure_type": "like GaSe, with pairs of bonded cations", "edges_against_the_facing_vacuum_eV": {"r2SCAN": {"valence": -6.477, "conduction": -3.628}, "HSE06": {"valence": -6.811, "conduction": -3.51}, "HSE06_with_spin_orbit_shift": {"valence": -6.807, "conduction": -3.509}}, "edges_in_this_cell's_zone": ["0.34 Å⁻¹ from Γ", "M"], "gap_eV": 3.297, "least_direct_gap_eV": 3.82, "vacuum_rise_from_far_to_facing_side_eV": 0.0, "before_relaxing": {"symbols": ["S", "Ga", "Ga", "S"], "cell": [[3.4958, 0.0, 0.0], [-1.7479, 3.027452, 0.0], [0.0, 0.0, 18.517846]], "positions": [[0.0, 2.018301, 7.0], [0.0, 0.0, 8.038923], [0.0, 0.0, 10.478923], [0.0, 2.018301, 11.517846]]}, "relaxed": {"symbols": ["S", "Ga", "Ga", "S"], "cell": [[3.574396, 0.0, 0.0], [-1.787198, 3.095518, 0.0], [0.0, 0.0, 18.595889]], "positions": [[-0.0, 2.063679, 7.0], [-0.0, 0.0, 8.078039], [-0.0, 0.0, 10.51785], [-0.0, 2.063679, 11.595889]]}}, "alignment": "type I, with both carriers lowest in WTeS", "barriers_from_first_into_second_eV": {"electron": 0.853, "hole": 0.795}, "stack": {"principal_strains": [[0.0127, 0.0127], [-0.0122, -0.0122]], "spacing_A": 3.425, "rigid_binding_meV_per_A2": 15.22, "rise_of_second_sheet_by_the_dipole_eV": -0.066, "before_relaxing": {"symbols": ["S", "W", "Te", "S", "W", "Te", "S", "W", "Te", "S", "W", "Te", "S", "W", "Te", "S", "W", "Te", "S", "W", "Te", "S", "W", "Te", "S", "W", "Te", "S", "W", "Te", "S", "W", "Te", "S", "W", "Te", "S", "W", "Te", "S", "Ga", "Ga", "S", "S", "Ga", "Ga", "S", "S", "Ga", "Ga", "S", "S", "Ga", "Ga", "S", "S", "Ga", "Ga", "S", "S", "Ga", "Ga", "S", "S", "Ga", "Ga", "S", "S", "Ga", "Ga", "S", "S", "Ga", "Ga", "S", "S", "Ga", "Ga", "S", "S", "Ga", "Ga", "S", "S", "Ga", "Ga", "S"], "cell": [[12.231072, 0.0, 0.0], [-6.115536, 10.592418, 0.0], [0.0, 0.0, 25.369126]], "positions": [[-1.411278, 8.419614, 10.371237], [-2.822555, 9.777617, 8.895232], [-1.411278, 8.419614, 7.0], [1.881703, 7.604813, 10.371237], [0.470425, 8.962815, 8.895232], [1.881703, 7.604813, 7.0], [5.174683, 6.790012, 10.371237], [3.763406, 8.148014, 8.895232], [5.174683, 6.790012, 7.0], [8.467664, 5.97521, 10.371237], [7.056387, 7.333212, 8.895232], [8.467664, 5.97521, 7.0], [-0.470427, 5.160409, 10.371237], [-1.881704, 6.518411, 8.895232], [-0.470427, 5.160409, 7.0], [2.822554, 4.345607, 10.371237], [1.411277, 5.70361, 8.895232], [2.822554, 4.345607, 7.0], [6.115535, 3.530806, 10.371237], [4.704258, 4.888808, 8.895232], [6.115535, 3.530806, 7.0], [9.408516, 2.716005, 10.371237], [7.997239, 4.074007, 8.895232], [9.408516, 2.716005, 7.0], [0.470425, 1.901203, 10.371237], [-0.940852, 3.259206, 8.895232], [0.470425, 1.901203, 7.0], [3.763406, 1.086402, 10.371237], [2.352129, 2.444404, 8.895232], [3.763406, 1.086402, 7.0], [7.056387, 0.2716, 10.371237], [5.64511, 1.629603, 8.895232], [7.056387, 0.2716, 7.0], [4.233832, 10.049217, 10.371237], [8.938091, 0.814801, 8.895232], [4.233832, 10.049217, 7.0], [-4.704259, 9.234416, 10.371237], [0.0, 0.0, 8.895232], [-4.704259, 9.234416, 7.0], [8.464048, 0.17, 18.369126], [9.483304, 1.935403, 17.291087], [9.483304, 1.935403, 14.851276], [8.464048, 0.17, 13.773237], [5.406279, 5.466209, 18.369126], [6.425535, 7.231612, 17.291087], [6.425535, 7.231612, 14.851276], [5.406279, 5.466209, 13.773237], [5.40628, 1.935403, 18.369126], [6.425536, 3.700806, 17.291087], [6.425536, 3.700806, 14.851276], [5.40628, 1.935403, 13.773237], [-0.709256, 8.997015, 18.369126], [6.425536, 0.17, 17.291087], [6.425536, 0.17, 14.851276], [-0.709256, 8.997015, 13.773237], [2.348511, 7.231612, 18.369126], [3.367768, 8.997015, 17.291087], [3.367768, 8.997015, 14.851276], [2.348511, 7.231612, 13.773237], [2.348512, 3.700806, 18.369126], [3.367768, 5.466209, 17.291087], [3.367768, 5.466209, 14.851276], [2.348512, 3.700806, 13.773237], [2.348512, 0.17, 18.369126], [3.367768, 1.935403, 17.291087], [3.367768, 1.935403, 14.851276], [2.348512, 0.17, 13.773237], [-0.709256, 5.466209, 18.369126], [0.31, 7.231612, 17.291087], [0.31, 7.231612, 14.851276], [-0.709256, 5.466209, 13.773237], [-0.709256, 1.935403, 18.369126], [0.31, 3.700806, 17.291087], [0.31, 3.700806, 14.851276], [-0.709256, 1.935403, 13.773237], [5.406279, 8.997015, 18.369126], [0.31, 0.17, 17.291087], [0.31, 0.17, 14.851276], [5.406279, 8.997015, 13.773237], [-3.767024, 7.231612, 18.369126], [-2.747768, 8.997015, 17.291087], [-2.747768, 8.997015, 14.851276], [-3.767024, 7.231612, 13.773237], [8.464047, 3.700806, 18.369126], [-2.747768, 5.466209, 17.291087], [-2.747768, 5.466209, 14.851276], [8.464047, 3.700806, 13.773237]]}, "relaxed": {"symbols": ["S", "W", "Te", "S", "W", "Te", "S", "W", "Te", "S", "W", "Te", "S", "W", "Te", "S", "W", "Te", "S", "W", "Te", "S", "W", "Te", "S", "W", "Te", "S", "W", "Te", "S", "W", "Te", "S", "W", "Te", "S", "W", "Te", "S", "Ga", "Ga", "S", "S", "Ga", "Ga", "S", "S", "Ga", "Ga", "S", "S", "Ga", "Ga", "S", "S", "Ga", "Ga", "S", "S", "Ga", "Ga", "S", "S", "Ga", "Ga", "S", "S", "Ga", "Ga", "S", "S", "Ga", "Ga", "S", "S", "Ga", "Ga", "S", "S", "Ga", "Ga", "S", "S", "Ga", "Ga", "S"], "cell": [[12.231072, 0.0, 0.0], [-6.115536, 10.592418, 0.0], [0.0, 0.0, 25.400869]], "positions": [[-1.416183, 8.416144, 10.33746], [-2.824988, 9.778937, 8.883626], [-1.413122, 8.420213, 7.002345], [1.876673, 7.6078, 10.332259], [0.466931, 8.964276, 8.879495], [1.881936, 7.606507, 7.000925], [5.173483, 6.794756, 10.34624], [3.763349, 8.150561, 8.881168], [5.175544, 6.790925, 7.004284], [8.468376, 5.969931, 10.343784], [7.05622, 7.333382, 8.884463], [8.466129, 5.974004, 7.00456], [-0.467846, 5.155356, 10.329812], [-1.88285, 6.516474, 8.878747], [-0.470895, 5.15919, 7.0], [2.826902, 4.351309, 10.336633], [1.412262, 5.704237, 8.876308], [2.825316, 4.345535, 7.002411], [6.117564, 3.532253, 10.351322], [4.708079, 4.891423, 8.882953], [6.116297, 3.530794, 7.005609], [9.412131, 2.711841, 10.345857], [7.997945, 4.070936, 8.884191], [9.408024, 2.715329, 7.003601], [0.476922, 1.900907, 10.34312], [-0.939425, 3.255062, 8.879444], [0.472497, 1.899769, 7.003193], [3.764764, 1.088233, 10.348636], [2.355235, 2.444702, 8.881474], [3.76451, 1.086352, 7.004445], [7.052297, 0.271733, 10.34493], [5.64405, 1.631649, 8.884382], [7.055582, 0.273242, 7.004698], [4.23197, 10.052171, 10.346722], [8.937073, 0.814476, 8.882936], [4.233797, 10.050623, 7.004524], [-4.705257, 9.233741, 10.348576], [0.000355, -0.000527, 8.883417], [-4.704744, 9.233693, 7.00552], [8.460832, 0.169577, 18.397693], [9.484067, 1.932517, 17.29859], [9.483272, 1.934114, 14.864398], [8.465868, 0.170852, 13.765572], [5.403373, 5.465633, 18.397613], [6.42743, 7.227609, 17.298111], [6.427504, 7.228057, 14.862312], [5.40541, 5.462203, 13.766613], [5.406529, 1.937176, 18.398267], [6.429341, 3.703695, 17.298915], [6.42931, 3.703927, 14.862981], [5.407766, 1.937117, 13.761863], [-0.70776, 8.995232, 18.400252], [6.419898, 0.169362, 17.299722], [6.421447, 0.171462, 14.862496], [-0.701945, 8.998127, 13.769634], [2.349423, 7.233391, 18.397019], [3.3724, 9.001077, 17.299204], [3.376307, 9.00438, 14.863293], [2.353387, 7.229929, 13.779508], [2.349763, 3.697502, 18.400139], [3.362097, 5.463495, 17.30048], [3.363692, 5.461274, 14.865215], [2.345245, 3.693671, 13.77259], [2.344541, 0.16964, 18.39715], [3.370438, 1.931249, 17.298638], [3.372432, 1.928562, 14.86436], [2.346306, 0.172907, 13.76359], [-0.713225, 5.465995, 18.396978], [0.312189, 7.228892, 17.30025], [0.313347, 7.231948, 14.870087], [-0.712559, 5.471985, 13.781688], [-0.709715, 1.936602, 18.397224], [0.3132, 3.703833, 17.300262], [0.31157, 3.702916, 14.867113], [-0.714943, 1.939346, 13.767294], [5.408245, 8.994253, 18.39999], [0.303422, 0.168294, 17.29888], [0.302238, 0.168019, 14.85911], [5.408649, 8.991536, 13.759144], [-3.767034, 7.234205, 18.397195], [-2.743371, 9.001335, 17.299131], [-2.743055, 9.004085, 14.862302], [-3.765261, 7.238929, 13.765741], [8.465165, 3.698179, 18.400869], [-2.755553, 5.464736, 17.300166], [-2.759474, 5.466147, 14.863385], [8.462292, 3.700586, 13.76263]]}}, "run_times": ["r²SCAN+rVV10 relaxation of a free sheet in VASP, on 10×10 k-points (3 atoms): 247 s on 16 vCPUs (Intel Xeon).", "r²SCAN and HSE06 bands of a free sheet in VASP, on 18×18 k-points, 2 runs (3 to 4 atoms): 421 to 616 s each on 16 vCPUs (AMD EPYC).", "r²SCAN bands of a free sheet with spin–orbit coupling in VASP, on 36×36 k-points, 2 runs (3 to 4 atoms): 406 to 1,015 s each on 16 vCPUs (AMD EPYC, Intel Xeon).", "r²SCAN+rVV10 relaxation of a free sheet in VASP, on 9×9 k-points (4 atoms): 364 s on 16 vCPUs (AMD EPYC).", "r²SCAN+rVV10 search for the stack's spacing in VASP, on 2×2 k-points (87 atoms): 773 s on 60 vCPUs (Intel Xeon).", "r²SCAN+rVV10 relaxation of the stack in VASP, on 2×2 k-points (87 atoms): 1,906 s on 60 vCPUs (Intel Xeon).", "r²SCAN+rVV10 energy and dipole of the stack in VASP, on 2×2 k-points (87 atoms): 1,613 s on 60 vCPUs (Intel Xeon).", "r²SCAN+rVV10 energy and dipole of the stack's lower sheet in VASP, on 2×2 k-points (39 atoms): 427 s on 60 vCPUs (AMD EPYC).", "r²SCAN+rVV10 energy and dipole of the stack's upper sheet in VASP, on 2×2 k-points (48 atoms): 547 s on 60 vCPUs (AMD EPYC)."]}